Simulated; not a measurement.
{"formula": "Sr2MgAg3Sn4", "space_group": "P-4m2", "property": "orbital make-up of the electronic states", "method": {"name": "r²SCAN, with Löwdin's projections of the states", "program": "our DFT code", "known_error": "In our tests on 61 crystals, our DFT code and VASP agreed within 0.05 eV on a centre and 1 point on a share nine times in ten, but another choice of orbitals often changes a share by 10 to 60% of itself, and typically moves a centre by 0.1 eV, or by 0.3 for an early metal's d and 0.7 for a metal's p."}, "notes": ["Our DFT code projects the states on free atoms' orbitals, made orthogonal by Löwdin's method, and our own script averages over energy, so counts and shares are approximate.", "A shell's centre is the mean energy of the middle 80% of its filled states, over all its element's atoms, and its marks are the means around their 10% and 90% points. Its count includes its share of the bonds, so a formally empty shell has one too.", "Energies are from the Fermi level, and states are counted down to −12 eV, or −17 for Sn 5s and Sn 5p. A shell may have gaps between its marks, so its centre is a mean and needn't be a level. Weight in a distant band can pull a mark far out, and the centre too.", "Densities of states are of both spins, and are converged to about 5%, except beside narrow peaks and in dips. Those at the Fermi level are averaged over about 0.1 eV, so beside a steep edge they take in its tail.", "The rest of the states lies in shells that aren't named, such as most elements' outer s, or in no orbital, as between the atoms. Most metals' empty p shells aren't projected on, so their neighbours' counts and shares take in part of that weight.", "The empty d shell of Sr is projected on for the shares, and not for the counts.", "The d shell of Sr is wide enough to take in part of the neighbours' states, so its weight at the Fermi level can be too high.", "These states are calculated without spin–orbit coupling, which would split Sn 5p."], "structure": {"cell": {"a": 4.586, "c": 12.307}, "sites": [["Sr", "2g", 0, 0.5, 0.2509], ["Mg", "1a", 0, 0, 0], ["Ag", "1b", 0.5, 0.5, 0], ["Ag", "2g", 0, 0.5, 0.6404], ["Sn", "1c", 0.5, 0.5, 0.5], ["Sn", "1d", 0, 0, 0.5], ["Sn", "2g", 0, 0.5, 0.8608]], "relaxed_in": "r²SCAN", "starting_structure": "a calculated one from the Alexandria database"}, "values": {"filled_shells": {"Ag 4d": {"electrons_per_atom": 9.8, "centre_eV": -5.04, "lower_mark_eV": -5.6, "upper_mark_eV": -4.1}, "Sn 5s": {"electrons_per_atom": 1.6, "centre_eV": -7.19, "lower_mark_eV": -9.1, "upper_mark_eV": -2.6}, "Sn 5p": {"electrons_per_atom": 3.5, "centre_eV": -2.22, "lower_mark_eV": -5.6, "upper_mark_eV": -0.4}}, "states_at_the_fermi_level_per_eV_per_atom": 0.41, "mean_states_per_eV_per_atom_in_ranges_from_the_fermi_level": {"−1.5 to 0 eV": 0.52, "−0.3 to 0 eV": 0.4, "0 to 0.3 eV": 0.34, "0 to 1.5 eV": 0.22}, "shares_at_the_fermi_level_percent": {"Sn 5p": 65, "Sr 4d": 15, "Ag 4d": 6, "Sn 5s": 5, "the rest": 9}, "states_at_the_fermi_level_per_eV_per_atom_of_its_element": {"Sr 4d": 0.31, "Ag 4d": 0.084, "Sn 5s": 0.051, "Sn 5p": 0.66}}, "ground_state": {"method": "r²SCAN", "program": "our DFT code", "energy_above_hull_meV_per_atom": 15, "magnetic_order": "none"}, "notes_on_the_results": {"notes": ["Within 1.5 eV of the Fermi level the density of states, per eV and atom and averaged over about 0.1 eV, is highest (0.59) at −1.15 eV. Within 1.5 eV of the Fermi level it is lowest (0.086) at +1.15 eV."]}, "run_times": {"this_property": ["Our DFT code, r²SCAN single point with density of states, 2 runs (10 atoms, 192 k-points, 1,176-point k-mesh for the density of states): 37 to 42 s each on 16 vCPUs (AMD EPYC).", "Of these, the runs added for the analysis of the shells (methods run: r²SCAN) used 11 vCPU-minutes.", "Of these, the runs added for the analysis of the Fermi level (methods run: r²SCAN) used 9.9 vCPU-minutes.", "A calculation may also rest on runs that weren't added for it."]}}